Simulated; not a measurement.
{"formula": "K2LaAcS4", "space_group": "P2/m", "property": "spin–orbit splittings at the band edges", "method": {"name": "r²SCAN with spin–orbit coupling", "program": "dft", "known_error": "In our tests on 11 semiconductors with no atom heavier than tellurium, r²SCAN's split-off energies were typically 5% under the measured ones (in Carrier and Wei, arXiv:cond-mat/0403409), while its gaps are usually too narrow, and its spin splittings have had only one test against measurement (Sakano et al., arXiv:1205.3005)."}, "notes": ["The bands, and so the gap, were made self-consistent with spin–orbit coupling, with no atom moved.", "The crystal has an inversion, which with time reversal keeps every level twofold, so no band's spins are split.", "Coordinates of k are in the reciprocal axes of the conventional cell.", "The remaining notes are on the crystal's structure and ground state.", "The gap in r²SCAN+rVV10 is typically 20 to 30% too narrow, by our tests."], "structure": {"cell": {"a": 7.521, "b": 4.341, "c": 7.693, "beta": 109.01}, "sites": [["K", "1a", 0, 0, 0], ["K", "1e", 0.5, 0.5, 0], ["La", "1f", 0, 0.5, 0.5], ["Ac", "1g", 0.5, 0, 0.5], ["S", "2m", 0.2313, 0, 0.7131], ["S", "2n", 0.2542, 0.5, 0.2831]], "relaxed_in": "r²SCAN+rVV10", "starting_structure": "a calculated one from the Alexandria database"}, "values": {"r²SCAN_gap_without_the_coupling_eV": 3.07, "r²SCAN_gap_with_the_coupling_eV": 3.0, "valence_top_at": "Γ", "conduction_bottom_at": "zone-boundary point k = (0.5, 0.5, −0.5)", "valence_spin_splitting_meV": 0, "valence_spin_splitting_coefficient_α_eV_Å": 0, "conduction_spin_splitting_meV": 0, "conduction_spin_splitting_coefficient_α_eV_Å": 0}, "ground_state": {"method": "r²SCAN+rVV10", "program": "dft", "energy_above_hull_meV_per_atom": 4, "magnetic_order": "none"}, "notes_on_the_results": {"notes": ["Without the coupling, neither edge is a threefold level that lies clear of the other bands, so no split-off energy is given."]}, "run_times": {"this_property": ["r²SCAN single point, 2 runs (8 atoms): 7 s (48 k-points) and 24 s (168 k-points) on 4 vCPUs (Intel Xeon).", "r²SCAN single point with band energies, 2 runs (8 atoms, 48 k-points): 13 s (bands at 20 k-points) and 32 s (bands at 108 k-points) on 4 vCPUs (Intel Xeon).", "r²SCAN+SOC single point with band energies (8 atoms, 48 k-points, with a search for the band edges over many further k-points): 59 s on 16 vCPUs (AMD EPYC).", "Together these used 21 vCPU-minutes."]}}